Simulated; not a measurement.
{"formula": "Na4MgTeO6", "space_group": "C2", "property": "point defect", "of": {"defect": "Sb on Te's site"}, "method": {"name": "r²SCAN supercell at one k-point, searched from several starting structures in PBEsol, relaxed in VASP, given its energies by single points in our DFT code, corrected for its size, and set against HSE06's band edges", "program": "VASP 6.6.1 for the supercells' structures, with our DFT code for their energies, our DFT code for the band edges and the permittivity, and pydefect 0.10.1 for the correction", "known_error": "Twenty-four acceptors' levels were 0.26 eV from measured ones on average, and mostly too deep, and localised holes were up to 0.8 eV too deep; formation energies were 0.5 eV off for Schottky and Frenkel pairs, nearly all in halides, and a like calculation of neutral oxygen vacancies was 0.8 eV off. All those tests but the oxygen vacancies' had VASP's energies for the supercells, and not our DFT code's. The cells weren't relaxed again in our DFT code, which would usually change the energies only slightly. A capture's relaxation and emission peak are more sensitive to that."}, "notes": ["Charges from +1 to −1 were calculated, in a supercell of 96 atoms whose images lie 10.9 Å apart. There, at one mean-value k-point, away from Γ, VASP relaxed ten defect structures with PBEsol, and then, with r²SCAN, the best at each charge that the defect held. A relaxation stops, often at its first step in the second functional, once it is predicted to gain under 4 meV more in the first or 8 meV in the second, and that gain is counted. One that runs out of steps may have up to 50 meV left. The size correction (after Kumagai and Oba) uses a static permittivity of 6.8 to 10.8 by axis.", "The remaining notes are on the crystal's structure and ground state.", "The gap in r²SCAN is typically 20 to 30% too narrow, by our tests."], "caution": "Some of these results are doubtful; see the notes after them.", "values": {"host_band_gap_eV": 4.6, "stable_charges": [0, -1], "further_charges_may_be_stable": true, "transition_levels": [{"charges": "0/-1", "above_valence_band_eV": 1.99, "below_conduction_band_eV": 2.61, "kind": "hole localised at the defect"}], "formation_energy_with_fermi_level_at_valence_band_top_eV": {"+1": null, "0": 0.64, "-1": 2.63}, "formation_energy_with_fermi_level_in_mid_gap_eV": 0.33, "growth_for_these_energies": {"favours_the_defect": "most", "chemical_potentials_from_elements_at_0_K_eV": {"Sb": -5.25, "Te": -4.88}, "in_equilibrium_with": ["O₂ gas at 1000 K and 1 bar", "solid Na₃SbO₄ from the Materials Project", "solid Na₆TeO₆ (structure by analogy)", "solid Na₃Mg₂SbO₆ from OQMD"]}, "unpaired_electrons": {"0": 1, "-1": 0}, "capture_of_a_carrier": {"charge_before": 0, "captures": "electron", "zero_phonon_line_eV": 2.61, "relaxation_energy_eV": 1.47, "mean_phonon_energy_meV": 55, "huang_rhys_factor": 26.6, "classical_barrier_to_nonradiative_capture_eV": 0.22, "emission_peak_if_radiative_eV": 1.14, "emission_width_at_300_K_eV": 0.76}}, "structure": {"cell": {"a": 5.449, "b": 9.397, "c": 5.67, "beta": 109.25}, "sites": [["Na", "2a", 0, 0, 0], ["Na", "2a", 0, 0.3177, 0], ["Na", "2a", 0, 0.6637, 0], ["Na", "2b", 0, 0.1597, 0.5], ["Mg", "2b", 0, 0.8273, 0.5], ["Te", "2b", 0, 0.4927, 0.5], ["O", "4c", 0.2001, 0.6477, 0.7077], ["O", "4c", 0.225, 0.4811, 0.296], ["O", "4c", 0.2361, 0.351, 0.709]], "relaxed_in": "r²SCAN", "starting_structure": "a guess, made by putting other elements into another crystal's structure, and relaxing or resizing it with learned potentials"}, "ground_state": {"method": "r²SCAN", "program": "our DFT code", "energy_above_hull_meV_per_atom": 0, "magnetic_order": "none"}, "notes_on_the_results": {"notes": ["Aligned by the mean electrostatic potential, HSE06's valence-band top lies 0.86 eV below r²SCAN's, and its conduction-band bottom 0.27 eV above r²SCAN's, whose gap is 3.48 eV with the supercell's settings. These values leave out spin–orbit coupling, which hardly changes the ground state's gap. Unless it is said below, a deep level stays put while those edges move, so its depth changes by that edge's shift.", "The formation energies and levels are from single points in our DFT code with r²SCAN, at the same k-point, on the structures that VASP relaxed: the perfect cell's and the defect's at charges of +1, 0 and −1, and also as the trapped hole distorts it. The elements' energies are our DFT code's too, as the chemical potentials are. The structures, the spins, the orbitals that decide which states count and the relaxation that follows a capture are VASP's. So are r²SCAN's own gap and band edges above, and the energy by which the perfect crystal traps a carrier, which therefore compares only roughly with the energies here.", "At the level (0/−1) the hole is localised on a pair of O that were 2.70 Å apart. Its energy is taken from the orbital that it empties, in the distorted cell with that orbital filled, since r²SCAN would spread it out, and moves with the valence-band top from r²SCAN to HSE06. It isn't known whether the defect can turn positive, since no starting structure put a second hole into the first one's distortion.", "At a charge of −1, it has 6 O at 2.02 Å, where Te had 6 O at 1.96 Å. At a charge of 0 the defect has the localised hole. It is shared by two O, which close from 2.70 to 2.37 Å and hold 50% and 43% of its orbital.", "At a charge of +1 it or the atoms near it can rearrange, but the best such structure that was found didn't come out stable: it has 6 O at 1.93 to 2.12 Å, where Te had 6 O at 1.96 Å, and lies 0.4 Å off the site, and two O have formed a bond of 1.56 Å.", "At a charge of 0 the defect can capture an electron from the conduction-band bottom, which frees 2.61 eV. The atoms then move, by 2.5 amu^½ Å in mass-weighted distance, and give 1.47 eV to phonons, so the emission peaks at 1.14 eV. Of that relaxation, 0.42 eV is the correction for the cell's size, mostly for the ions' polarisation beyond it. The motion and its forces are only those within the cell. By the forces that set off that motion, the phonons' mean energy is 55 meV, and so the Huang–Rhys factor is 27. That makes the band 0.67 eV wide at half its height in the cold, and 0.76 eV at 300 K. The two states' parabolas cross 0.22 eV up, which is the classical barrier to capture without light. Any error in HSE06's gap passes into these energies. Stiff modes rule the phonons' mean energy, so the Huang–Rhys factor is a lower bound. The electron is taken from its band's edge, though by this method it first traps itself in this crystal, by 0.48 eV, which would lower the zero-phonon line by as much. In our tests in GaN, this method's emission peaks were 0.15 to 0.9 eV too low.", "By this method a hole also traps itself in the perfect crystal, by 1.04 eV, so no more than the rest of its depth binds it to the defect.", "O₂ is taken as no richer than at 1000 K and 1 bar, and all else is at 0 K. With the Fermi level less than 1.97 eV below the conduction-band bottom its energy is below zero, so it would form until it had pushed the Fermi level back.", "Only the nearest neighbours are listed, so longer bonds may be left out. HSE06 often makes so wide a gap too narrow, by a few tenths of an eV or, in the widest, by over 2 eV, so levels may lie further from one edge or both than is given, and one just inside the true gap may be missed. The edges' error also passes into the formation energies of charged states, and of those with a shallow or localised carrier.", "Another form of this crystal is 1 meV per atom lower, so this one may be unstable to a distortion that this supercell can't hold.", "With two or more holes, this defect may have a lower structure than the search found, since two O atoms can then bond, and not every pair was tried. So the values that this is likeliest to change aren't given, and the others are for the structures that were found."]}, "run_times": {"this_property": ["Our DFT code, r²SCAN single point (12 atoms, 84 k-points): 12 s on 4 vCPUs (Intel Xeon).", "Our DFT code, HSE06 single point with band energies (12 atoms, 36 k-points, bands at 1 k-point): 48 s on 16 vCPUs (Intel Xeon).", "Our DFT code, r²SCAN single point with band energies (12 atoms, 135 k-points, bands at 4 k-points): 17 s on 4 vCPUs (Intel Xeon).", "Our DFT code, r²SCAN DFPT Γ-point phonons, permittivity and Born charges with their ground state (12 atoms, 84 k-points, further k-points of its own for the field's response): 41 s on 16 vCPUs (Intel Xeon).", "pydefect, finite-size charge corrections, 17 runs: 1 to 4 s each on 4 vCPUs (AMD EPYC), summing to 35 s.", "Our DFT code, r²SCAN single point, 5 runs (96 atoms, 1 k-point): from 28 s (charged cell) to 95 s (spin-polarised) on 4 vCPUs (Intel Xeon), summing to 3.7 min.", "Our DFT code, r²SCAN single point with band energies (12 atoms, 135 k-points, bands at 18 k-points): 23 s on 4 vCPUs (Intel Xeon).", "Its runs, timed or not, include those on the perfect crystal, and any on an element, but not those behind its hull of competing phases."]}}